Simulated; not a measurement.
{"molecule": "SnMe(OMe)3", "what": "The cross section and rate for the ionisation of trimethoxo(methyl)tin by electrons, with its polarisability, in the gas", "formula": "C4H12O3Sn", "ligands": {"Me": "methyl", "OMe": "methoxo"}, "about": "Each species is calculated as one molecule in vacuum, in its lowest form found. Molecules are chosen to fill series, and some have never been made.", "series": ["The ions of MMe(OMe)3, in the gas", "The ions of Sn(OMe)3X, in the gas", "The ions of SnMeX3, in the gas", "The ions of SnMe₄₋ₙ(OMe)ₙ, in the gas", "The ions of SnMe(OMe)ₙ, in the gas"], "method": {"structure": "The lowest form found of the neutral, a singlet, from starts that the learned potential OrbMol-v2 proposed. It was relaxed in ωB97X-D3(BJ), in PySCF.", "cross_section": "The binary-encounter-Bethe (BEB) model of Kim and Rudd (Phys. Rev. A 50, 3954), a formula with no fitted constant, on the binding and kinetic energies of Hartree–Fock orbitals from PySCF 2.15.1. Those are in def2-TZVP. The level with the largest share (90%) of the orbital that ωB97X-D3(BJ)'s ion lacks is moved to ωB97M-V's vertical ionisation energy, as is any that lies above that, and the others keep Hartree–Fock's energies, which are often too deep. The rates depend strongly on those levels, so they're rougher than the peak. It's the total over all the ions that a collision gives, but leaves out excitation followed by autoionisation. Orbitals of like energies are listed together. Atoms beyond Ne have that basis uncontracted, and SBKJC core potentials, after Huo and Kim (Chem. Phys. Lett. 319, 576). Ionisation from those cores is left out.", "on_G₀W₀'s_levels": "The same sum, on ωB97X-D3(BJ)'s orbitals in that basis, with their binding energies from PySCF's G₀W₀ (density-fitted, by analytic continuation), and with no level moved. Each estimates a band of the photoelectron spectrum, without spin–orbit coupling, though beyond about 20 eV a real band often breaks up into satellites. Levels that DFT puts deeper than 40 eV only keep DFT's energies, and are marked so. A level's make-up is Löwdin's, in the free atoms' orbitals.", "dipole_and_polarisability": "ωB97M-V without its VV10 term, in PySCF, with all electrons in x2c-TZVPPall and diffuse functions. The polarisability is the electronic part alone, from the dipole in small static fields."}, "checks_against_measurements": ["On 13 measured peak cross sections of main-group molecules (etchants, CO2 and halides of Si, Ga, Ge and Sn), BEB on Hartree–Fock's levels is off by a mean of 1.54 Å² (20.6%), and it misses the limits that were set beforehand (20% in values, 50% in their differences, and 85% of those with the right sign). Its mean signed error is -9.8%, and its largest is 3.71 Å². Its differences between related molecules are 38% off, and 10 of the 11 that are clearly not zero have the right sign. On those 13, BEB on G₀W₀'s levels is off by 22.7%, and misses the limits too. On 7 more (alcohols, oxides of nitrogen and C2H2), which are too few to judge, the two are off by 12.5% and 20.6%, or 16.1% and 19.5% with a rough value for SiMe4.", "The rates, and the cross sections away from the peak, aren't checked.", "On 240 measured photoelectron bands up to 20 eV, of 50 small closed-shell molecules with no metal (matched in order), G₀W₀ is off by a mean of 0.24 eV (1.6%) and at most 1.0 eV, which passes the limit of 3% that was set beforehand. On 58 measured first bands of closed shells, many with heavy atoms, G₀W₀ is off by a mean of 0.15 eV (1.3%) and at most 0.5 eV, which passes the limit of 3% that was set beforehand. Radicals' aren't checked.", "On 16 measured polarisabilities (of hydrides, halides, three metallocenes and OsO4), ωB97M-V is off by a mean of 0.31 Å³ (3.6%), which passes the limit of 6% that was set beforehand, as do its trends. It had no case like this one, so this counts as unchecked."], "vertical_ionisation_energy_eV": {"ωB97M-V": 9.85, "PBE0-D3(BJ)": 9.33, "r²SCAN-D4": 8.91, "B2GP-PLYP-D3(BJ)": 9.96}, "Hartree–Fock_orbitals_[binding_eV,kinetic_eV,electrons]": [[11.6, 52.2, 6, "moved to the ionisation energy"], [12.2, 49.2, 4], [12.5, 37.3, 2], [13.5, 41.6, 2], [15.6, 33.0, 4], [16.2, 37.7, 10], [16.6, 34.5, 2], [17.2, 34.9, 4], [18.8, 35.6, 2], [24.5, 41.3, 6], [26.0, 31.9, 2], [35.6, 68.9, 6], [306.5, 436.0, 8], [558.8, 794.5, 6]], "BEB_cross_section_Å²": {"10 eV": 0.0434, "12 eV": 0.657, "15 eV": 2.14, "20 eV": 5.88, "30 eV": 12.1, "50 eV": 17.7, "70 eV": 19.2, "100 eV": 19.1, "200 eV": 15.6, "500 eV": 9.32, "1000 eV": 5.69}, "its_peak": {"eV": 81, "Å²": 19.4}, "BEB_rate_coefficient_for_Maxwellian_electrons_m³_per_s": {"kT = 2 eV": {"value": 3.8e-16, "with_the_methods'_highest_and_lowest_ionisation_energies": [3.5e-16, 6.1e-16]}, "kT = 3 eV": {"value": 3.1e-15, "with_the_methods'_highest_and_lowest_ionisation_energies": [3e-15, 4.3e-15]}, "kT = 5 eV": {"value": 2.2e-14, "with_the_methods'_highest_and_lowest_ionisation_energies": [2.1e-14, 2.6e-14]}, "kT = 10 eV": {"value": 1.2e-13, "with_the_methods'_highest_and_lowest_ionisation_energies": [1.2e-13, 1.3e-13]}}, "on_G₀W₀'s_levels": {"G₀W₀_levels_[binding_eV,kinetic_eV,electrons,make-up]": [[10.3, 56.9, 6, "75% O 2p"], [10.9, 52.3, 4, "67% O 2p"], [11.7, 39.2, 2, "36% O 2p, 32% C 2p"], [12.5, 42.5, 2, "41% C 2p, 31% O 2p"], [14.7, 37.5, 6, "45% C 2p, 25% O 2p"], [15.0, 33.9, 8, "49% C 2p, 26% H 1s"], [15.4, 32.3, 2, "47% C 2p, 23% O 2p"], [15.8, 35.2, 4, "40% C 2p, 34% O 2p"], [17.3, 35.4, 2, "39% O 2p, 27% C 2p"], [21.9, 43.0, 6, "37% C 2s, 33% H 1s"], [23.1, 32.5, 2, "51% C 2s, 35% H 1s"], [30.1, 68.8, 6, "65% O 2s"], [280.5, 435.6, 8, "99% C 1s", "DFT's"], [522.4, 793.9, 6, "100% O 1s", "DFT's"]], "BEB_cross_section_Å²": {"12 eV": 0.641, "15 eV": 2.35, "20 eV": 6.95, "30 eV": 13.8, "50 eV": 19.7, "70 eV": 21.2, "100 eV": 20.9, "200 eV": 16.9, "500 eV": 10.1, "1000 eV": 6.14}, "its_peak": {"eV": 78, "Å²": 21.3}, "BEB_rate_coefficient_for_Maxwellian_electrons_m³_per_s": {"kT = 2 eV": 3.9e-16, "kT = 3 eV": 3.5e-15, "kT = 5 eV": 2.5e-14, "kT = 10 eV": 1.4e-13}, "agreement": "Its first level, at 10.27 eV, is 4% above ωB97M-V's vertical ionisation energy without its spin–orbit shift. Its peak is 10% above that on Hartree–Fock's levels, and its rate at kT = 3 eV is 11% above theirs."}, "in_ωB97M-V": {"dipole_moment_D": 0.14, "mean_polarisability_Å³": 14.7}, "atoms_in_ωB97X-D3(BJ)_Å": "Sn 0.000 0.000 0.000; C -1.253 -0.193 1.668; H -0.820 0.358 2.514; H -2.244 0.217 1.429; H -1.348 -1.255 1.931; C -0.374 -0.625 -2.839; O -0.991 -0.093 -1.682; H 0.110 -1.599 -2.646; H 0.389 0.063 -3.253; H -1.148 -0.774 -3.610; C 1.312 2.307 -1.240; O 0.957 1.704 -0.010; H 2.144 1.771 -1.737; H 1.647 3.338 -1.040; H 0.462 2.353 -1.945; C 2.614 -1.150 -0.658; O 1.354 -1.407 -0.066; H 3.073 -0.220 -0.278; H 3.290 -1.988 -0.418; H 2.544 -1.075 -1.760", "run_times": ["ωB97X-D3(BJ) relaxations of a neutral species, with its vibrations, and its single points in four functionals and with spin–orbit coupling, and its ions at that structure, its Hartree–Fock orbitals and its dipole in small fields, in PySCF (20 atoms): 1,196 s on 8 vCPUs (Intel Xeon).", "ωB97X-D3(BJ) single points of a neutral and its cation, with the neutral's Hartree–Fock orbitals and G0W0 levels, in PySCF (20 atoms): 169 s on 8 vCPUs (Intel Xeon)."]}